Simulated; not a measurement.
{"formula": "Ag3HfCl8", "space_group": "C222", "property": "electric field gradients and quadrupole couplings", "method": {"name": "r²SCAN+rVV10", "program": "dft", "known_error": "In our tests on 74 crystals, none a known magnet or with a U, 83 quadrupole couplings lay typically 10% from the measured ones, but small ones can be far off, and in four salts with nearly degenerate d orbitals Fe's Mössbauer splittings were mostly 1.6 to 3 times too large."}, "notes": ["The gradients are for atoms at rest. Vzz is the tensor's principal value of largest size. A coupling is the size of eQVzz/h, for the isotope's tabulated quadrupole moment Q (Stone, IAEA, INDC(NDS)-0833, 2021). A site's number counts its element's sites in the structure's order.", "Spin–orbit coupling is left out, which can move the gradients at and beside Hf. In our tests it moved some heavy elements' by next to nothing, and Bi's in Bi₂Se₃ by over half.", "The gradients are those of the magnetic state, whose order, uneven filling of the orbitals or slight distortion can give a site a gradient or an asymmetry that the structure's symmetry forbids. Where it makes a site's atoms differ, the largest is given. An NQR line leaves out the hyperfine field of that order, which would split it.", "The remaining notes are on the crystal's structure and ground state.", "Without a U, r²SCAN+rVV10 can turn an insulating oxide or halide with moments into a metal.", "r²SCAN+rVV10 can give a metal moments that are too large, or that the real one lacks, and can choose the wrong order."], "caution": "Some of these results are doubtful; see the notes after them.", "structure": {"cell": {"a": 7.077, "b": 10.965, "c": 7.667}, "sites": [["Ag", "2a", 0, 0, 0], ["Ag", "4k", 0.25, 0.25, 0.7637], ["Hf", "2d", 0, 0, 0.5], ["Cl", "4g", 0, 0.2301, 0], ["Cl", "4h", 0, 0.2269, 0.5], ["Cl", "8l", 0.2501, -0.0039, 0.7209]], "relaxed_in": "r²SCAN+rVV10", "starting_structure": "a calculated one from the Alexandria database"}, "values": {"sites": {"Ag1": {"Vzz_1e21_V_per_m2": 1.78, "asymmetry": 0.12}, "Ag2": {"Vzz_1e21_V_per_m2": -3.81, "asymmetry": 0.42}, "Hf": {"Vzz_1e21_V_per_m2": 7.75, "asymmetry": 0.71, "isotope": "177Hf", "quadrupole_coupling_size_MHz": 632, "highest_NQR_line_MHz": 128}, "Cl1": {"Vzz_1e21_V_per_m2": -16.1, "asymmetry": 0.76, "Vzz_axis": "at 90° to its shortest bond (to Ag)", "isotope": "35Cl", "quadrupole_coupling_size_MHz": 31.7, "highest_NQR_line_MHz": 17.3}, "Cl2": {"Vzz_1e21_V_per_m2": -10.6, "asymmetry": 0.44, "Vzz_axis": "at 90° to its shortest bond (to Hf)", "isotope": "35Cl", "quadrupole_coupling_size_MHz": 20.9, "highest_NQR_line_MHz": 10.8}, "Cl3": {"Vzz_1e21_V_per_m2": 3.66, "asymmetry": 0.28, "Vzz_axis": "towards a neighbouring Hf", "isotope": "35Cl", "quadrupole_coupling_size_MHz": 7.22, "highest_NQR_line_MHz": 3.66}}}, "ground_state": {"method": "r²SCAN+rVV10", "program": "dft", "energy_above_hull_meV_per_atom": 30, "magnetic_order": "ferromagnetic", "kind_of_order_is_decided_in_this_method": false}, "notes_on_the_results": {"notes": ["By Löwdin's projections, Cl1's p orbital along the axis of Vzz holds 1.99 electrons, and the two across it 1.77 each on average; Cl2's p orbital along the axis of Vzz holds 1.90 electrons, and the two across it 1.77 each on average; Cl3's p orbital along the axis of Vzz holds 1.76 electrons, and the two across it 1.84 each on average. These counts move charge from anions to cations, so they compare only between sites with like neighbours, and to about 0.03 electron. In our tests such counts followed large changes of a gradient, but not always those of about 10%.", "At Ag1, Ag2 and Hf, a coarser mesh of k-points may change the gradient by up to a quarter, or by 0.04 × 10²¹ V/m² where it is small.", "The remaining notes are on the crystal's structure and ground state.", "The magnetic order is undecided, since a rougher run with opposed spins, which are slight within the atomic spheres, ended near or below parallel spins and wasn't followed up.", "The ground state's Fermi level lies about 0.6 eV below a gap of about 2.2 eV, with 1 hole between them for every 12 atoms."]}, "run_times": {"this_property": ["r²SCAN+rVV10 single point with electric field gradients, 2 runs (12 atoms, spin-polarised): 1.7 min (300 k-points) and 3.8 min (700 k-points) on 16 vCPUs (Intel Xeon).", "r²SCAN+rVV10 single point (12 atoms, 300 k-points, spin-polarised): 1.8 min on 16 vCPUs (Intel Xeon).", "Together these used 1.9 vCPU-hours."]}}